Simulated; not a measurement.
{"formula": "Y2NiSn2", "space_group": "C2/m", "property": "relaxed structure and formation energy", "method": {"name": "r²SCAN", "program": "dft", "known_error": "On alloys and other crystals with few anions or none in our tests, it missed measured formation enthalpies by 0.05 eV per atom and volumes by 1.5% on average. Its competing phases and elements may have used any of our builds. Put on one zero, their energies agreed within 0.13 meV per atom in nine of ten, but about one magnetic run in fifty ended in another state."}, "notes": ["A learned potential took the relaxation's first steps, and DFT finished it. No distortion of lower symmetry was looked for, except any that an order of spins or orbitals brings, so the crystal may be unstable against one.", "The values with spin–orbit coupling rest on a further run, with no atom moved and the spins started along c. All the others leave it out.", "The hull is built from a list of measured and predicted phases of these elements, in the same method. Most of those were relaxed by a learned potential and then loosely by DFT, which in a few left the potential's cell as it was.", "In our tests the cohesive energies of 22 transition metals missed by 0.4 eV per atom on average, and a compound carries its elements' errors in proportion.", "The states at the Fermi level are averaged over about 0.1 eV.", "A label such as Y1 counts that element's sites, in the structure's order.", "The formation energy is relative to hcp Y (ferromagnetic in r²SCAN, unlike the real metal; the moments lower that metal by about 40 meV per Y atom), ferromagnetic fcc Ni and grey Sn.", "Our list of phases has no other structure of this formula, so none was compared.", "r²SCAN puts grey tin, the reference for Sn, about 0.1 eV per atom too far below white tin, the metal (against the real difference in Mehl et al., arXiv:2010.07168). So a metal's formation energy can be about 0.1 eV too high for each Sn atom, as our fit to measured intermetallics also finds, with a wide scatter. That changes its energy above the hull only where elemental Sn is a competing phase."], "caution": "Some of these results are doubtful; see the notes after them.", "structure": {"cell": {"a": 10.884, "b": 4.447, "c": 10.801, "beta": 117.31}, "sites": [["Y", "4i", 0.0021, 0, 0.3324], ["Y", "4i", 0.1855, 0, 0.1116], ["Ni", "4i", 0.2782, 0, 0.6588], ["Sn", "4i", 0.3396, 0, 0.4397], ["Sn", "4i", 0.4804, 0, 0.1258]], "relaxed_in": "r²SCAN", "before_relaxation": {"source": "a calculated one from the Alexandria database", "space_group": "C2/m", "cell": {"a": 10.937, "b": 4.45, "c": 10.862, "beta": 116.99}, "sites": [["Y", "4i", 0.0016, 0, 0.3324], ["Y", "4i", 0.1842, 0, 0.1152], ["Ni", "4i", 0.2832, 0, 0.6629], ["Sn", "4i", 0.3392, 0, 0.4394], ["Sn", "4i", 0.474, 0, 0.1228]]}}, "values": {"formation_energy_eV_per_atom": -0.747, "energy_above_hull_meV_per_atom": 19, "cohesive_energy_eV_per_atom": 4.63, "band_gap_eV": 0.0, "states_at_fermi_level_per_eV_per_atom": 0.62, "unenhanced_sommerfeld_coefficient_mJ_per_K2_per_mol_of_atoms": 1.45, "density_g_per_cm3": 6.78, "volume_Å3_per_atom": 23.23, "magnetic_order": "ferromagnetic", "kind_of_order_is_decided_in_this_method": false, "net_moment_μB_per_formula_unit": 0.56, "formation_energy_with_spin_orbit_eV_per_atom": -0.749, "band_gap_with_spin_orbit_eV": 0.0, "states_at_fermi_level_with_spin_orbit_per_eV_per_atom": 0.61, "dimensions_of_bonding": 3, "is_polar": false, "nearest_neighbours_Å": {"Ni–Sn": 2.54, "Y–Sn": 3.08}, "neighbours": {"Y1": "7 Sn at 3.08 to 3.36 Å, 4 Ni (1 at 3.10, 2 at 3.23 and 1 at 3.43 Å) and 4 Y (1 at 3.64, 1 at 3.75 and 2 at 3.87 Å)", "Y2": "6 Sn at 3.14 to 3.24 Å, 2 Ni at 3.22 Å and 6 Y at 3.63 to 3.98 Å", "Ni": "4 Sn (2 at 2.54, 1 at 2.59 and 1 at 2.74 Å) and 6 Y at 3.10 to 3.43 Å", "Sn1": "3 Ni (2 at 2.54 and 1 at 2.74 Å), 1 Sn at 3.12 Å and 6 Y at 3.15 to 3.36 Å", "Sn2": "1 Ni at 2.59 Å, 1 Sn at 2.94 Å and 7 Y at 3.08 to 3.24 Å"}, "shortest_distances_of_other_pairs_Å": {"Ni–Ni": 3.89}, "lowest_mixture_of_other_formulas": [{"formula": "YNiSn", "space_group": "Pnma", "share_of_atoms": 0.6, "formation_energy_eV_per_atom": -0.708, "structure_is_from": "the Materials Project"}, {"formula": "YSn", "space_group": "Cmcm", "share_of_atoms": 0.4, "formation_energy_eV_per_atom": -0.853, "structure_is_by_analogy": true}], "energy_above_that_mixture_meV_per_atom": 19}, "notes_on_the_results": {"notes": ["The relaxed crystal is itself among the listed phases, one from Alexandria.", "The magnetic order is undecided, since the lowest states are too close to rank with confidence. DFT often gives a metal weak moments that the real one lacks, so this one's may not be real."]}, "run_times": {"relaxation_and_ground_state": ["The learned potential PET-OMat, first guess at the structure, which DFT may not use (10 atoms): 10 s on 4 vCPUs (AMD EPYC).", "r²SCAN single point, 3 runs (10 atoms): from 12 s (128 k-points, light settings) to 40 s (48 k-points, spin-polarised) on 4 vCPUs (AMD EPYC), summing to 64 s.", "r²SCAN single point, 22 runs: from 10 s (10 atoms, 162 k-points, spin-polarised, light settings) to 3.7 min (40 atoms, 48 k-points, spin-polarised, light settings) on 16 vCPUs (AMD EPYC), summing to 16 min.", "r²SCAN relaxation, 2 runs (10 atoms, 6 steps): 17 s (200 k-points) and 31 s (196 k-points, spin-polarised) on 16 vCPUs (AMD EPYC).", "r²SCAN single point with band energies (10 atoms, 512 k-points, bands at 278 k-points, spin-polarised): 50 s on 16 vCPUs (AMD EPYC).", "r²SCAN single point with density of states (10 atoms, 100 k-points, 800-point k-mesh for the density of states, spin-polarised): 25 s on 16 vCPUs (AMD EPYC).", "r²SCAN+SOC single point with density of states (10 atoms, 100 k-points, 800-point k-mesh for the density of states): 73 s on 16 vCPUs (AMD EPYC).", "Together these used 5.3 vCPU-hours."]}}